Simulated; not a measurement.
{"formula": "GaSe", "space_group": "C2/m", "property": "point defect", "of": {"defect": "Br on Se's site", "site": ["Se", "4i", 0.0441, 0, 0.3296]}, "method": {"name": "HSE06 supercell at one k-point, with the atoms held where r²SCAN+rVV10 left them after a search in PBEsol, and corrected for its size", "program": "VASP 6.6.1, with our DFT code for the band gap and the permittivities, and pydefect 0.10.1 for the correction"}, "notes": ["Charges from +1 to −3 were calculated, in a supercell of 48 atoms whose images lie 10.0 Å apart. There, at one mean-value k-point, away from Γ, VASP relaxed 24 defect structures with PBEsol, and then, with r²SCAN+rVV10, the best at each charge that the defect held. A relaxation stops, often at its first step in the second functional, once it is predicted to gain under 4 meV more in the first or 8 meV in the second, and that gain is counted. One that runs out of steps may have up to 50 meV left. The size correction (after Kumagai and Oba) uses a static permittivity of 6.2 to 11.2 by axis. Of three sites it is on the one that is lowest at a charge of +1, by 0.06 and 0.16 eV in PBEsol. Its other charges were started only there, and on another site its levels may differ.", "Only the nearest neighbours are listed, so longer bonds may be left out.", "The remaining notes are on the crystal's structure and ground state.", "The gap in r²SCAN+rVV10 is typically 20 to 30% too narrow, by our tests."], "values": {"host_band_gap_eV": 2.15, "stable_charges": [1, -1], "transition_levels": [{"charges": "+1/-1", "above_valence_band_eV": 1.72, "below_conduction_band_eV": 0.43}]}, "structure": {"cell": {"a": 16.601, "b": 3.757, "c": 9.818, "beta": 104.74}, "sites": [["Ga", "4i", 0.0665, 0, 0.0876], ["Ga", "4i", 0.2539, 0, 0.699], ["Ga", "4i", 0.3623, 0, 0.5754], ["Se", "4i", 0.0441, 0, 0.3296], ["Se", "4i", 0.3438, 0, 0.3202], ["Se", "4i", 0.3423, 0, 0.9418]], "relaxed_in": "r²SCAN+rVV10", "starting_structure": "a calculated one from the Alexandria database"}, "ground_state": {"method": "r²SCAN+rVV10", "program": "our DFT code", "energy_above_hull_meV_per_atom": 17, "magnetic_order": "none"}, "notes_on_the_results": {"notes": ["VASP then ran HSE06 on five of the defect's structures and on the perfect cell, with the atoms held. Those are the states that were stable in r²SCAN or might become so, and the hybrid hasn't tested any other charge. The valence-band top is the perfect cell's highest level, moved by r²SCAN's step from its k-point to the true top, and the gap of 2.2 eV is HSE06's by our DFT code.", "As the Fermi level rises through the gap, the defect's charge goes from +1 to −1. (+1/−1) lies 1.72 eV above the valence-band top and 0.43 eV below the conduction-band bottom. It takes more than one electron at once (negative U), and there the charge 0 lies 0.35 eV higher.", "Counting from the valence-band top, the study from r²SCAN+rVV10's energies, in the same gap, has (+1/−1) at 1.57 eV.", "At a charge of +1, it has 3 Ga at 2.63 to 2.69 Å, where Se had 3 Ga at 2.46 to 2.50 Å. At a charge of −1, it has 2 Ga at 2.52 to 2.65 Å, where Se had 3 Ga at 2.46 to 2.50 Å (of which 1 Ga is now 3.33 Å away), and lies 0.9 Å off the site, and one Ga atom has moved 1.0 Å off its site.", "The remaining notes are on the crystal's structure and ground state.", "The crystal lies 17 meV per atom above another structure of this formula, a measured one (COD 2105478) in space group P-6m2."], "on_the_method": {"known_error": "Twenty donors' levels were 0.13 eV from measured ones on average, but the eight deeper than 0.1 eV were 0.3 off and the worst 1.2."}}, "run_times": {"this_property": ["Our DFT code, r²SCAN single point, 2 runs (12 atoms): 20 s (36 k-points) and 36 s (144 k-points) on 4 vCPUs (AMD EPYC).", "Our DFT code, r²SCAN single point with band energies (12 atoms, 36 k-points, bands at 61 k-points): 8 s on 16 vCPUs (AMD EPYC).", "Our DFT code, r²SCAN single point with band energies (12 atoms, 36 k-points, bands at 5 k-points): 16 s on 4 vCPUs (AMD EPYC).", "Our DFT code, HSE06 single point with band energies (12 atoms, 36 k-points, bands at 3 k-points): 1.9 min on 16 vCPUs (Intel Xeon).", "Our DFT code, r²SCAN single point with band energies (12 atoms, 60 k-points, bands at 4 k-points): 12 s on 4 vCPUs (Intel Xeon).", "Our DFT code, r²SCAN DFPT Γ-point phonons, permittivity and Born charges with their ground state (12 atoms, 60 k-points, further k-points of its own for the field's response): 95 s on 16 vCPUs (Intel Xeon).", "pydefect, finite-size charge corrections, 29 runs: 2 to 3 s each on 4 vCPUs (Intel Xeon), summing to 62 s.", "Its runs, timed or not, include those on the perfect crystal, and the semilocal search for the defect's structures."]}}